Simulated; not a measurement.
{"formula": "Ag4Cu2F9", "space_group": "C2/c", "property": "Bader charges", "method": {"name": "r²SCAN+U (U = 3 eV on Cu), with Bader's analysis of the density", "program": "our DFT code", "known_error": "In our tests on over 100 crystals, our DFT code's and VASP's mean charges of an element differed by 0.01 e in the median, and by about 0.3 e at most, in perchlorates, where our DFT code's match a calculation with all the electrons."}, "notes": ["Sites are numbered by element in the order of the structure's list, and are given only where an element's atoms differ by 0.05 e or more.", "A Bader charge is not an oxidation state: in a salt it's usually smaller, and in an alloy it also counts how the atoms share the space.", "Our own script averages the atoms' charges, and gives any maximum of the density on a bond between two like atoms of a non-metal or metalloid to those atoms.", "Electrons between the atoms, as in an electride, count as an atom's unless the density has a maximum there.", "The remaining notes are on the crystal's structure and ground state.", "r²SCAN+U can choose the wrong magnetic order, or give one to a crystal that really has none."], "caution": "The crystal's structure or ground state is in some doubt; see the notes after the results.", "values": {"mean_charges_e": {"Ag": 0.92, "Cu": 1.42, "F": -0.72}, "charges_of_unlike_sites_e": {"Ag1": 0.89, "Ag2": 0.95}, "mean_basin_volumes_Å3": {"Ag": 18.0, "Cu": 9.3, "F": 13.4}}, "structure": {"cell": {"a": 10.099, "b": 5.537, "c": 15.161, "beta": 92.68}, "sites": [["Ag", "8f", 0.1601, -0.0031, 0.1848], ["Ag", "8f", 0.1759, 0.03, 0.9834], ["Cu", "8f", 0.0121, 0.4876, 0.8475], ["F", "4e", 0, 0.2661, 0.25], ["F", "8f", -0.0013, 0.1825, 0.5869], ["F", "8f", 0.1365, 0.3354, 0.7738], ["F", "8f", 0.1254, 0.3564, 0.0964], ["F", "8f", 0.176, 0.3618, 0.4238]], "relaxed_in": "r²SCAN+U (U = 3 eV on Cu)", "starting_structure": "a calculated one from the Alexandria database"}, "ground_state": {"method": "r²SCAN+U", "program": "our DFT code", "energy_above_hull_meV_per_atom": 57, "magnetic_order": "ferromagnetic", "kind_of_order_is_decided_in_this_method": false}, "notes_on_the_results": {"notes": ["The remaining notes are on the crystal's structure and ground state.", "The magnetic order is undecided, since the lowest states are too close to rank with confidence.", "The ground state's Fermi level lies about 0.2 eV below a gap of about 1.7 eV, with 2 holes between them for every 30 atoms.", "The crystal comes out as a metal with its U, which suits insulators: a U favours moments, and an order of charges or orbitals that would open a gap can be missed."]}, "run_times": {"this_property": ["Our DFT code, r²SCAN+U single point with Bader charges (30 atoms, 240 k-points, spin-polarised): 1.8 min on 16 vCPUs (AMD EPYC)."]}}